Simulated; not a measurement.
{"formula": "PuBr2F4", "space_group": "P-1", "property": "relaxed structure and formation energy", "method": {"name": "r²SCAN+rVV10", "program": "dft", "known_error": "On compounds of Pa to Cm in our tests, with or without rVV10, it missed over 50 measured formation enthalpies by 0.07 to 0.08 eV per atom and 147 volumes by 2.2% on average."}, "notes": ["A learned potential took the relaxation's first steps, and DFT finished it. No distortion of lower symmetry was looked for, except any that an order of spins or orbitals brings, so the crystal may be unstable against one.", "The values with spin–orbit coupling rest on a further run, with no atom moved and the spins started along c. All the others leave it out. With Pa to Cm we haven't tested the coupling's effect on the formation energy against measurement, and it can differ much between functionals and between programs.", "The hull is built from a list of measured and predicted phases of these elements, in the same method. Most of those were relaxed by a learned potential and then loosely by DFT, which in a few left the potential's cell as it was.", "In our tests the cohesive energies of Th to Cm missed by up to 1 eV per atom.", "The density takes Pu's mass number as 244.", "The states at the Fermi level are averaged over about 0.1 eV.", "A label such as F1 counts that element's sites, in the structure's order.", "The formation energy is relative to distorted δ-Pu (not its usual form, antiferromagnetic in r²SCAN+rVV10, unlike the real metal), solid Br₂ and F₂ molecules.", "Our list of phases has no other structure of this formula, so none was compared.", "A partly filled 5f shell has several states in r²SCAN, and a calculation can end in one that is up to 0.1 eV per atom above the lowest, with another gap and another ranking of the magnetic orders.", "The moments on plutonium are the spins alone, without the orbital moment, which opposes the spin and is usually as large or larger. The real moments on plutonium, and their order, may be quite different, or they may vanish.", "Plutonium has no stable isotope, so this crystal is radioactive.", "r²SCAN+rVV10 can give a metal moments that are too large, or that the real one lacks, and can choose the wrong order."], "caution": "Some of these results are doubtful; see the notes after them.", "structure": {"cell": {"a": 3.811, "b": 3.873, "c": 10.1, "alpha": 77.22, "beta": 89.09, "gamma": 87.93}, "sites": [["Pu", "1a", 0, 0, 0], ["Br", "2i", 0.0193, 0.4583, 0.3916], ["F", "2i", -0.0308, 0.5784, 0.8773], ["F", "2i", 0.5052, 0.8965, 0.1232]], "relaxed_in": "r²SCAN+rVV10", "before_relaxation": {"source": "a calculated one from the Alexandria database", "space_group": "P-1", "cell": {"a": 3.843, "b": 3.915, "c": 10.386, "alpha": 88.89, "beta": 85.62, "gamma": 89.98}, "sites": [["Pu", "1a", 0, 0, 0], ["Br", "2i", 0.0059, 0.4952, 0.3892], ["F", "2i", 0.0123, 0.5088, 0.8807], ["F", "2i", 0.481, 0.9895, 0.1195]]}}, "values": {"formation_energy_eV_per_atom": -2.707, "energy_above_hull_meV_per_atom": 83, "cohesive_energy_eV_per_atom": 4.17, "band_gap_eV": 0.0, "states_at_fermi_level_per_eV_per_atom": 0.48, "unenhanced_sommerfeld_coefficient_mJ_per_K2_per_mol_of_atoms": 1.14, "density_g_per_cm3": 5.48, "volume_Å3_per_atom": 20.76, "magnetic_order": "ferromagnetic", "kind_of_order_is_decided_in_this_method": false, "net_moment_μB_per_formula_unit": 4.0, "formation_energy_with_spin_orbit_eV_per_atom": -2.722, "band_gap_with_spin_orbit_eV": 0.0, "states_at_fermi_level_with_spin_orbit_per_eV_per_atom": 0.49, "dimensions_of_bonding": 2, "is_polar": false, "nearest_neighbours_Å": {"Pu–F": 2.24, "Br–Br": 2.28}, "neighbours": {"Pu": "8 F at 2.24 to 2.31 Å [PuF₈ cube]", "Br": "1 Br at 2.28 Å", "F1": "2 Pu at 2.26 and 2.31 Å (116° apart)", "F2": "2 Pu at 2.24 and 2.28 Å (115° apart)"}, "shortest_distances_of_other_pairs_Å": {"Pu–Pu": 3.81}, "lowest_mixture_of_other_formulas": [{"formula": "PuF4", "space_group": "C2/c", "share_of_atoms": 0.714, "formation_energy_eV_per_atom": -3.907, "structure_is_from": "the Materials Project"}, {"formula": "Br2", "share_of_atoms": 0.286}], "energy_above_that_mixture_meV_per_atom": 83}, "notes_on_the_results": {"notes": ["Through its 8 F, Pu shares edges with 4 Pu. That count leaves out Br.", "The strongest bonds, judged by their lengths, form layers and separate Br₂ groups, and the shortest contact between those is Br–F at 2.75 Å.", "The magnetic order is undecided, since the lowest states are too close to rank with confidence.", "r²SCAN puts the filled 5f levels of plutonium too high and the empty ones too low, which can close a gap, and then makes its magnetic order unreliable. Such salts are usually insulators, so the real crystal may well have a gap."]}, "run_times": {"relaxation_and_ground_state": ["The learned potential PET-OMat, first guess at the structure, which DFT may not use (7 atoms): 10 s on 4 vCPUs (AMD EPYC).", "r²SCAN+rVV10 single point (7 atoms, 60 k-points, spin-polarised): 3.0 min on 4 vCPUs (Intel Xeon).", "r²SCAN+rVV10 single point, 25 runs (spin-polarised, light settings): from 18 s (7 atoms, 216 k-points) to 3.2 min (28 atoms, 60 k-points) on 16 vCPUs (Intel Xeon), summing to 20 min.", "r²SCAN+rVV10 relaxation, unconverged (7 atoms, 240 k-points, spin-polarised, 30 steps): 13 min on 16 vCPUs (Intel Xeon).", "r²SCAN+rVV10 relaxation, 8 runs (spin-polarised): from 82 s (7 atoms, 280 k-points, 2 steps) to 20 min (14 atoms, 120 k-points, 26 steps) on 16 vCPUs (Intel Xeon), summing to 66 min.", "r²SCAN+rVV10 single point with band energies, 2 runs (7 atoms, 768 k-points, spin-polarised): 2.1 min (bands at 764 k-points) and 2.1 min (bands at 66 k-points) on 16 vCPUs (Intel Xeon).", "r²SCAN+rVV10 single point with density of states (7 atoms, 144 k-points, 1,152-point k-mesh for the density of states, spin-polarised): 43 s on 16 vCPUs (Intel Xeon).", "r²SCAN+rVV10+SOC single point with density of states (7 atoms, 144 k-points, 1,152-point k-mesh for the density of states): 5.2 min on 16 vCPUs (Intel Xeon).", "Together these used 30 vCPU-hours."]}}